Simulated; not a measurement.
{"formula": "FeP4", "space_group": "P2_1/c", "property": "large polarons", "method": {"name": "r²SCAN, by Fröhlich's model and Feynman's solution of it, from the band masses, the Born charges and the vibrations at Γ", "program": "dft", "known_error": "In our tests on six simple semiconductors and halides, the electrons' coupling lay within 20% of the value that follows from measurements in five (listed by Devreese, arXiv:cond-mat/0004497) and was half of it in CuCl (whose measured phonon we took from memory), and holes, edges of d or f bands and compounds of Pb, Bi or Po weren't tested."}, "notes": ["Masses are in electron masses, at the polar phonons' energy from each band edge, and α is the Fröhlich coupling. The model leaves out short-range forces, which can trap a carrier whatever its α.", "Here k is in the reciprocal vectors of the cell that is given.", "The remaining notes are on the crystal's structure and ground state.", "A real form can lie above another if it is made at high pressure or temperature. DFT can also misrank two forms, as r²SCAN puts rutile above anatase, and hcp Co above bcc.", "r²SCAN puts the magnetic metals Cr, Fe and Co too low in energy beside many of their compounds, so one that has been made can seem unstable, most of all where that element is among its competing phases.", "The gap in r²SCAN is typically 20 to 30% too narrow, by our tests."], "caution": "Some of these results are doubtful; see the notes after them.", "values": {"electron_frohlich_coupling": 0.167, "electron_polaron_binding_meV": 7.8, "electron_polaron_mass_m_e": 0.72, "hole_frohlich_coupling": 0.225, "hole_polaron_binding_meV": 11, "hole_polaron_mass_m_e": 1.2, "mean_longitudinal_polar_phonon_meV": 46}, "structure": {"cell": {"a": 4.615, "b": 13.641, "c": 6.997, "beta": 101.57}, "sites": [["Fe", "2a", 0, 0, 0], ["Fe", "4e", 0.1426, 0.1695, 0.3812], ["P", "4e", 0.0725, 0.7249, 0.8644], ["P", "4e", 0.1961, 0.5535, 0.2506], ["P", "4e", 0.2636, 0.6129, 0.6953], ["P", "4e", 0.3455, 0.1072, 0.1465], ["P", "4e", 0.3686, 0.056, 0.5706], ["P", "4e", 0.4927, 0.2195, 0.9686]], "relaxed_in": "r²SCAN", "starting_structure": "a calculated one from the Materials Project"}, "ground_state": {"method": "r²SCAN", "program": "dft", "energy_above_hull_meV_per_atom": 6, "magnetic_order": "none"}, "notes_on_the_results": {"notes": ["ε∞ is 16.26 and ε₀ is 20.2, and 1/ε∞ − 1/ε₀, as a mean over directions, is 0.0119. The longitudinal polar modes that screen most lie between 37 and 54 meV.", "Electrons, at a point near k = (0.22, 0, −0.28): the conductivity mass is 0.70, and α uses ⟨√m⟩² = 0.66. Summed over the polar modes, α is 0.17, and with a mean phonon of 46 meV the length √(ħ/2mω) is 11.1 Å. The polaron is bound by 7.8 meV, and its mass is 0.72. By direction and band, the masses run from about 0.41 to 1.3 or more, so one mass stands for them only roughly. Another valley at a point near k = (0.01, 0.47, 0), 0.09 eV further from the gap, is left out.", "Holes, at a point near k = (0.18, 0, −0.43): the conductivity mass is 1.1, and α uses ⟨√m⟩² = 1.2. Summed over the polar modes, α is 0.23, and with a mean phonon of 47 meV the length √(ħ/2mω) is 8.3 Å. The polaron is bound by 10.5 meV, and its mass is 1.2. By direction and band, the masses run from about 0.65 to 2.3 or more, so one mass stands for them only roughly. Another valley at the zone-boundary point k = (0.5, 0, 0), 0.10 eV further from the gap, is left out.", "Each band within 0.12 eV of an edge is calculated out to 0.4 Å⁻¹ from it, and interpolated smoothly between the calculated directions. The conductivity mass is from the carriers' mean squared speed in those bands, by Boltzmann's weights. Their kT is set to two fifths of the phonons' energy, so that a parabolic band's current would be carried at that energy.", "For the coupling and the range of masses, a band is taken as a parabola in each direction, which understates α and the polaron's mass where it flattens further out. Where it doesn't reach the phonons' energy, the parabola is fitted where it comes nearest to that, and is rough. In the coupling, a split-off band counts by its Boltzmann factor at 300 K, or is left out if it's over 0.04 eV away and flat in some direction. A polaron's mass is the conductivity mass times the factor that Feynman's whole solution gives for the ellipsoid that best fits its band.", "With so narrow a calculated gap, ε∞ and a light band's mass can be far off, and the polarons' values with them.", "The remaining notes are on the crystal's structure and ground state.", "The crystal lies 6 meV per atom above another structure of this formula, a measured one (COD 1539808) in space group C2/c."]}, "run_times": {"this_property": ["r²SCAN DFPT Γ-point phonons, permittivity and Born charges with their ground state (30 atoms, 56 k-points, further k-points of its own for the field's response): 2.9 min on 16 vCPUs (AMD EPYC).", "r²SCAN single point with band energies, 2 runs (30 atoms, 20 k-points, bands at 197 k-points): 4 s each on one H100 GPU.", "r²SCAN single point with band energies, 8 runs (30 atoms, 20 k-points): from 9 s (bands at 1 k-point) to 40 s (bands at 15 k-points) on 4 vCPUs, summing to 2.5 min.", "Together these used 57 vCPU-minutes and 7 s of an H100."]}}